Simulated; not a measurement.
{"formula": "Ba(OCN)I", "space_group": "Pnma", "property": "effective masses", "method": {"name": "r²SCAN without spin–orbit coupling or phonons, as the bare bands' conductivity masses, averaged over each edge's carriers at 300 K", "program": "The DFT code and BoltzTraP2 26.3.1", "known_error": "We have no test on bands as narrow as its holes', whose masses depend strongly on the functional, and whose real carriers often hop as small polarons, while in our tests the electrons' masses of 12 semiconductors were 8% off HSE06's."}, "notes": ["A carrier's mass is the harmonic mean over directions.", "The distance to the next band is the least at one k-point, among the states within 0.1 eV of the edge.", "Spin–orbit coupling on its heavy atoms can change the masses markedly.", "Coordinates of k are in the reciprocal axes of the conventional cell.", "The remaining notes are on the crystal's structure and ground state.", "The gap in r²SCAN is typically 20 to 30% too narrow, by our tests.", "With spin–orbit coupling a gap in r²SCAN is usually too narrow, so it needn't be nearer the real one than the gap without."], "caution": "Some of these results are doubtful; see the notes after them.", "values": {"electron_mass_mₑ": 0.83, "electron_masses_by_direction_mₑ": {"along b": 0.48, "along c": 1.3, "along a": 1.3}, "electron_density_of_states_mass_mₑ": 0.89, "effective_density_of_conduction_states_at_300_K_per_cm3": 2.1e+19, "conduction_bottom_at": "Γ", "distance_to_the_next_conduction_band_eV": 0.1, "hole_mass_mₑ": 3.2, "hole_masses_by_direction_mₑ": {"along b": 1.6, "along c": 5.4, "along a": 8.7}, "hole_density_of_states_mass_mₑ": 5.4, "effective_density_of_valence_states_at_300_K_per_cm3": 3.2e+20, "valence_top_at": "near k = (0, 0, 0.35)", "distance_to_the_next_valence_band_eV": 0.0}, "structure": {"cell": {"a": 8.58, "b": 4.652, "c": 11.952}, "sites": [["Ba", "4c", 0.2375, 0.25, 0.1517], ["C", "4c", 0.1174, 0.25, 0.4489], ["O", "4c", 0.069, 0.25, 0.3538], ["N", "4c", 0.1627, 0.25, 0.5427], ["I", "4c", 0.0904, 0.25, 0.8567]], "relaxed_in": "r²SCAN", "starting_structure": "a calculated one from the Open Quantum Materials Database"}, "ground_state": {"method": "r²SCAN", "program": "dft", "energy_above_hull_meV_per_atom": 45, "magnetic_order": "none"}, "notes_on_the_results": {"notes": ["With spin–orbit coupling the valence top is at Γ, so the holes' masses may differ from these."]}, "run_times": {"this_property": ["r²SCAN single point with band energies, 6 runs (20 atoms, 24 k-points): from 23 s (bands at 30 k-points) to 40 s (bands at 320 k-points) on 16 vCPUs (AMD EPYC), summing to 3.1 min.", "r²SCAN single point with band energies (20 atoms, 24 k-points, bands at 1 k-point): 11 s on 4 vCPUs (AMD EPYC).", "BoltzTraP2, band interpolation and Boltzmann transport (20 atoms, 12 bands, 450 irreducible k-points): 14 s on 4 vCPUs (AMD EPYC).", "Together these used 52 vCPU-minutes."]}}